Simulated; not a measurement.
{"formula": "Y4IrCu3", "space_group": "Pmm2", "property": "plasma frequency and Fermi velocity", "method": {"name": "r²SCAN", "program": "The DFT code and BoltzTraP2 26.3.1", "known_error": "In our tests on 28 metals, its plasma frequencies missed the measured ones by 13% in the median and were mostly too high, most of all in the magnets Fe and FeSn, at 1.7 and 2.6 times the measured."}, "notes": ["BoltzTraP2 interpolated the bands from 216 irreducible k-points. The sums over the Fermi surface are at 300 K, without spin–orbit coupling. The plasma frequency is Drude's, unscreened. All electrons are taken to have one mean free path λ, which isn't calculated. Correlations that make electrons heavier are left out."], "structure": {"cell": {"a": 3.812, "b": 4.383, "c": 10.308}, "sites": [["Y", "1a", 0, 0, 0], ["Y", "1b", 0, 0.5, 0.2848], ["Y", "1c", 0.5, 0, 0.5117], ["Y", "1d", 0.5, 0.5, 0.7838], ["Ir", "1a", 0, 0, 0.7223], ["Cu", "1b", 0, 0.5, 0.571], ["Cu", "1c", 0.5, 0, 0.2135], ["Cu", "1d", 0.5, 0.5, 0.0778]], "relaxed_in": "r²SCAN", "starting_structure": "a calculated one from the Alexandria database"}, "values": {"plasma_frequency_eV": 3.4, "rms_fermi_velocity_1e5_m_per_s": 3.93, "resistivity_times_mean_free_path_1e-16_ohm_m2": 17.9, "lowest_plasma_frequency_eV": 2.09, "highest_plasma_frequency_eV": 4.07, "resistivity_times_mean_free_path_along_best_axis_1e-16_ohm_m2": 13.4, "resistivity_times_mean_free_path_along_worst_axis_1e-16_ohm_m2": 49.2}, "ground_state": {"method": "r²SCAN", "program": "dft", "energy_above_hull_meV_per_atom": 9, "magnetic_order": "none"}, "notes_on_the_results": {"notes": ["The plasma frequency is 4.07 eV along b, 3.71 along a and 2.09 along c, with a root mean square of 3.40. On their own k-mesh, these sums have 0.62 states per eV and atom at the Fermi level.", "The resistivity times λ is 13.4 × 10⁻¹⁶ Ω m² along b, 13.9 along a and 49.2 along c, with a harmonic mean of 17.9."]}, "run_times": {"this_property": ["r²SCAN single point with band energies (8 atoms, 252 k-points, bands at 90 k-points): 40 s on 4 vCPUs (AMD EPYC).", "r²SCAN single point with band energies, 2 runs (8 atoms, 252 k-points): 19 s (bands at 216 k-points) and 19 s (bands at 320 k-points) on 16 vCPUs (AMD EPYC).", "BoltzTraP2, band interpolation and Boltzmann transport, 2 runs (8 atoms): 4 s (6 bands, 90 irreducible k-points) and 5 s (7 bands, 216 irreducible k-points) on 4 vCPUs (AMD EPYC).", "Together these used 13 vCPU-minutes."]}}